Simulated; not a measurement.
{"formula": "SbP5O15", "space_group": "P2_1/m", "property": "electric field gradients and quadrupole couplings", "method": {"name": "r²SCAN+rVV10", "program": "dft", "known_error": "In our tests on 74 crystals, 83 quadrupole couplings of various elements lay typically 10% from the measured ones, and within 25% four times in five, though small ones can be far off."}, "notes": ["The gradients are for atoms at rest. Vzz is the tensor's principal value of largest size. A coupling is the size of eQVzz/h, for the isotope's tabulated quadrupole moment Q (Stone, IAEA, INDC(NDS)-0833, 2021). A site's number counts its element's sites in the structure's order.", "Spin–orbit coupling is left out, which can move the gradients at and beside Sb. In our tests it moved some heavy elements' by next to nothing, and Bi's in Bi₂Se₃ by over half.", "The remaining notes are on the crystal's structure and ground state.", "The gap in r²SCAN+rVV10 is typically 20 to 30% too narrow, by our tests."], "caution": "Some of these results are doubtful; see the notes after them.", "structure": {"cell": {"a": 5.253, "b": 13.673, "c": 7.707, "beta": 102.22}, "sites": [["Sb", "2a", 0, 0, 0], ["P", "2e", 0.1876, 0.25, 0.4281], ["P", "4f", 0.1755, 0.082, 0.6611], ["P", "4f", 0.4907, 0.1416, 0.0107], ["O", "2e", 0.0494, 0.25, 0.2421], ["O", "2e", 0.4703, 0.25, 0.494], ["O", "2e", 0.5024, 0.25, 0.0783], ["O", "4f", 0.0407, 0.5635, 0.2271], ["O", "4f", 0.0543, 0.1614, 0.5297], ["O", "4f", 0.2368, 0.601, 0.9392], ["O", "4f", 0.2974, 0.5038, 0.6049], ["O", "4f", 0.3038, 0.0848, 0.0991], ["O", "4f", 0.3925, 0.1461, 0.8085]], "relaxed_in": "r²SCAN+rVV10", "starting_structure": "a calculated one from the Alexandria database"}, "values": {"sites": {"Sb": {"Vzz_1e21_V_per_m2": -17.3, "asymmetry": 0.31, "Vzz_axis": "at 14° to its shortest bond (to O)", "isotope": "121Sb", "quadrupole_coupling_size_MHz": 227, "highest_NQR_line_MHz": 66.8}, "P1": {"Vzz_1e21_V_per_m2": -12.7, "asymmetry": 0.28}, "P2": {"Vzz_1e21_V_per_m2": -8.63, "asymmetry": 0.94}, "P3": {"Vzz_1e21_V_per_m2": 2.96, "asymmetry": 0.94}, "O1": {"Vzz_1e21_V_per_m2": 7.64, "asymmetry": 0.19, "isotope": "17O", "quadrupole_coupling_size_MHz": 4.73, "highest_NQR_line_MHz": 1.41}, "O2": {"Vzz_1e21_V_per_m2": 7.08, "asymmetry": 0.3, "isotope": "17O", "quadrupole_coupling_size_MHz": 4.38, "highest_NQR_line_MHz": 1.29}, "O3": {"Vzz_1e21_V_per_m2": 15.7, "asymmetry": 0.25, "isotope": "17O", "quadrupole_coupling_size_MHz": 9.72, "highest_NQR_line_MHz": 2.88}, "O4": {"Vzz_1e21_V_per_m2": 13.3, "asymmetry": 0.64, "isotope": "17O", "quadrupole_coupling_size_MHz": 8.21, "highest_NQR_line_MHz": 2.31}, "O5": {"Vzz_1e21_V_per_m2": 13.5, "asymmetry": 0.36, "isotope": "17O", "quadrupole_coupling_size_MHz": 8.33, "highest_NQR_line_MHz": 2.44}, "O6": {"Vzz_1e21_V_per_m2": 13.6, "asymmetry": 0.21, "isotope": "17O", "quadrupole_coupling_size_MHz": 8.4, "highest_NQR_line_MHz": 2.5}, "O7": {"Vzz_1e21_V_per_m2": 6.73, "asymmetry": 0.25, "isotope": "17O", "quadrupole_coupling_size_MHz": 4.17, "highest_NQR_line_MHz": 1.23}, "O8": {"Vzz_1e21_V_per_m2": 12.6, "asymmetry": 0.38, "isotope": "17O", "quadrupole_coupling_size_MHz": 7.78, "highest_NQR_line_MHz": 2.27}, "O9": {"Vzz_1e21_V_per_m2": 13.6, "asymmetry": 0.35, "isotope": "17O", "quadrupole_coupling_size_MHz": 8.43, "highest_NQR_line_MHz": 2.47}}}, "ground_state": {"method": "r²SCAN+rVV10", "program": "dft", "energy_above_hull_meV_per_atom": 96, "magnetic_order": "none"}, "notes_on_the_results": {"notes": ["By Löwdin's projections, Sb's p orbital along the axis of Vzz holds 0.57 electrons, and the two across it 0.55 each on average. These counts move charge from anions to cations, so they compare only between sites with like neighbours, and to about 0.03 electron. In our tests an imbalance of under 0.2 electron followed the gradient poorly.", "Where the asymmetry is near 1, Vzz's sign and axis say little.", "The remaining notes are on the crystal's structure and ground state.", "The crystal's relaxation moved far from the starting structure."]}, "run_times": {"this_property": ["r²SCAN+rVV10 single point with electric field gradients (42 atoms, 80 k-points): 30 s on 16 vCPUs (Intel Xeon).", "r²SCAN+rVV10 single point (42 atoms, 80 k-points): 45 s on 16 vCPUs (Intel Xeon).", "Together these used 20 vCPU-minutes."]}}